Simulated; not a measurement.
{"formula": "AgCuIn2Te2Se2", "space_group": "C2", "property": "lattice thermal conductivity", "of": {"temperature_K": 600}, "method": {"name": "the phonons' Boltzmann equation with three-phonon, four-phonon and isotope scattering, and wave-like tunnelling between branches, on forces from r²SCAN+rVV10", "program": "The DFT code, phono3py 4.13 and FourPhonon 1.3, with our own scripts for the force constants", "known_error": "In our tests near 300 K, some in PBEsol, crystals that were too anharmonic for this method or had imaginary modes came out at 0.3 to 4 times the measured value."}, "notes": ["Ag and Cu are ordered here on sites with like surroundings, over which a real sample may mix them at random. The conductivity is the ordered model's. Scattering by disorder is left out, so the disordered alloy's may be several times lower, above all where it mixes unlike masses.", "An element's sites are numbered in the order in which the structure lists them.", "Wavevectors q are in the reciprocal axes of the conventional cell.", "The values leave out spin–orbit coupling.", "The remaining notes are on the crystal's structure and ground state.", "The ground state's two gaps alone don't show whether spin–orbit coupling has inverted the bands.", "r²SCAN+rVV10 puts Cu's and Ag's filled d levels too high, so such a compound's gap is typically 0.6 to 1.1 eV too narrow, and can close.", "With spin–orbit coupling a gap in r²SCAN+rVV10 is usually too narrow, unless the bands are inverted, so it needn't be nearer the real one than the gap without."], "caution": "Some of these results are doubtful; see the notes after them.", "values": {"conductivity_W_per_m_K": null}, "structure": {"cell": {"a": 8.601, "b": 12.203, "c": 6.131, "beta": 134.63}, "sites": [["Ag", "2a", 0, 0, 0], ["Cu", "2b", 0, 0.2774, 0.5], ["In", "2a", 0, 0.5085, 0], ["In", "2b", 0, 0.7693, 0.5], ["Te", "4c", 0.2244, 0.1469, 0.961], ["Se", "4c", 0.2337, 0.384, 0.4908]], "relaxed_in": "r²SCAN+rVV10", "starting_structure": "a calculated one from the Materials Project"}, "ground_state": {"method": "r²SCAN+rVV10", "program": "dft", "energy_above_hull_meV_per_atom": 26, "magnetic_order": "none"}, "notes_on_the_results": {"notes": ["The conductivity isn't settled, since in displacements as large as thermal motion's at 600 K the cubic forces are 32.9% of the harmonic ones, and we trust force constants of the lattice at rest only up to 30%. The fitted force constants give no imaginary phonon.", "Its phonons' widths are on average 8.9% of their frequencies, where we trust this perturbation theory only up to 8%. Without four-phonon scattering, whose calculated rates are unsure once they are so high, the mean width would be 5.5%. The solution itself came to 0.96 W/(m K), as a mean over directions. That and the figures below may be far off, and count as no values. In our tests, crystals that were too anharmonic mostly came out at 0.4 to 0.9 times their measured conductivities, but CuI at 4 times. The force constants were fitted to the forces in 178 randomly displaced supercells, without the long-range forces of Born charges, for which the crystal's gap in r²SCAN+rVV10 is too narrow.", "By direction, the solution came to 0.96 W/(m K) along a, 0.85 along b and 1.04 along c, and its principal values are 0.85, 0.95 and 1.07. The lowest lies along b.", "The heat capacity is 1.43 MJ/(m³ K). In displacements as large as classical thermal motion's, the cubic forces are 33% of the harmonic ones. The strongest bonds set that figure, which says little of a loosely held atom. Over all the modes, most of which carry little heat, the phonons' widths are on average 8.9% of their frequencies, and would be 5.5% without four-phonon scattering. Four-phonon collisions make 38% of the scattering of those that carry the heat.", "Half of the heat is carried by phonons below 22 cm⁻¹, and nine tenths below 71, in a spectrum that reaches 207. Half is carried by free paths of over 34 nm, in modes that hold 0.43% of the heat capacity. Half is carried by phonons that are faster than 1.7 km/s, and half by those that live longer than 18 ps. These medians follow whichever modes still carry the heat, so more scattering can raise them.", "By frequency, in steps of 10 cm⁻¹ from zero, the shares of the heat are 13, 32, 24, 7, 6, 5, 2, 3 and 3%, with 4% above 90. By branch, counted from the lowest at each wavevector, the first 6 carry 33, 26, 16, 2, 3 and 3%, and the other 18 together 17%.", "These are the 8 modes with the largest shares of the heat on this mesh of 1,638 wavevectors, each with its number of equivalent wavevectors, its frequency, speed and lifetime, and their joint share: branch 1 at q = (1/9, 0, −4/117), ×2, 7 cm⁻¹, 2.0 km/s, 160 ps, 2.9%; branch 3 at q = (0, 1/7, 0), ×2, 13 cm⁻¹, 3.3 km/s, 68 ps, 2.9%; branch 1 at q = (1/9, 1/7, −1/9), ×4, 10 cm⁻¹, 1.7 km/s, 88 ps, 2.4%; branch 3 at q = (0, 0, 1/13), ×2, 22 cm⁻¹, 3.6 km/s, 30 ps, 2.2%; branch 3 at q = (1/9, 0, −4/117), ×2, 16 cm⁻¹, 3.5 km/s, 36 ps, 2.1%; branch 2 at q = (1/9, 1/7, −4/117), ×4, 10 cm⁻¹, 2.0 km/s, 63 ps, 1.9%; branch 3 at q = (1/9, 1/7, −4/117), ×4, 22 cm⁻¹, 3.5 km/s, 18 ps, 1.7%; branch 3 at q = (1/9, 0, −1/9), ×2, 20 cm⁻¹, 3.3 km/s, 28 ps, 1.7%. The modes nearest Γ also stand for the longer waves that the mesh misses, so their shares, and those of the lowest frequencies, depend on the mesh. The four-phonon rates are sampled at random, so the lifetime and share of a mode that is scattered mostly that way can be far off.", "It would be 60% higher without four-phonon scattering, the same with one isotope of each element, and 1% lower by relaxation times, which treat every collision as resisting the flow. Tunnelling between modes gives 15% of it, or 0.14 W/(m K), which is left out of the shares of the heat above. Our own correction for the longest sound waves, which phono3py's mesh samples poorly, gives 12% of the conductivity. In grains of 100 nm, whose walls scatter every phonon, it is 0.69 W/(m K), or 72% as much. Of the heat in those grains, tunnelling aside, half is carried below 26 cm⁻¹ and nine tenths below 81, and the lowest three branches carry 64%. With the bulk crystal's tunnelling, the conductivity within such a grain is 0.71 W/(m K) along a, 0.62 along b and 0.75 along c. Tunnelling isn't calculated again for the mean values without four-phonon scattering, with one isotope of each element and in grains, but is held at 0.14 W/(m K).", "By the fitted force constants, the lowest optical mode at Γ is 34 cm⁻¹, with 35% of its kinetic energy on Ag, 20% on Te, 15% on In (13% on In2), 15% on Se and 15% on Cu; and the lowest mode of the waves that double the cell, at q = (1, 0, 1/2), is 28 cm⁻¹, moving the atoms mostly along a, with 44% of its kinetic energy on Te, 39% on Ag and 14% on In (14% on In1). Under 40 cm⁻¹ the fit can be off by tens of cm⁻¹, and can hide a weak instability.", "At 600 K its phonons are strongly damped. Heat then also shifts their frequencies, which is left out, and can change the value by a third or more.", "A separate calculation of its harmonic spectrum, by frozen waves, found no imaginary mode at its own wavevectors."]}, "run_times": {"this_property": ["Drawing of randomly displaced supercells: 1 s on 4 vCPUs (Intel Xeon).", "r²SCAN+rVV10 single point, 32 runs: from 3 s (32 atoms, 24 k-points) to 5 s (40 atoms, 60 k-points) on one H100 GPU, summing to 2.1 min.", "r²SCAN+rVV10 single point, 81 runs: from 13 s (32 atoms, 16 k-points) to 1.9 min (40 atoms, 60 k-points) on 16 vCPUs, summing to 39 min.", "r²SCAN+rVV10 single point, 69 runs: from 38 s (24 atoms, 36 k-points) to 6.2 min (32 atoms, 32 k-points) on 4 vCPUs, summing to 2.1 h.", "phono3py and FourPhonon, phonon Boltzmann transport with three-phonon scattering and randomly sampled four-phonon processes, after a fit of force constants to given forces (8 atoms, 1,638 three-phonon q-points): 7.4 min on 16 vCPUs (AMD EPYC).", "Together these used 21 vCPU-hours and 2.1 min of an H100."]}}